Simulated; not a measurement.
{"formula": "TlP2", "space_group": "P2_1/c", "property": "refractive index and optical absorption", "method": {"name": "r²SCAN+rVV10 by independent particles, moved to HSE06's gap, without excitons, local fields, phonons or spin–orbit coupling", "program": "dft", "known_error": "In our tests on 54 crystals with direct gaps over 1.2 eV, it missed the refractive index measured below the gap by 3% on average, while Abbe numbers were about a quarter too high, and absorption near the edge was often only half the measured."}, "notes": ["If p, d or f levels of Tl form a band edge, spin–orbit coupling mixes them, which can brighten a weak or forbidden transition, though not one that parity forbids, and can shrink the spread between polarisations.", "Coordinates of k are in the reciprocal axes of the conventional cell."], "caution": "Some of these results are doubtful; see the notes after them.", "structure": {"cell": {"a": 8.319, "b": 5.13, "c": 7.547, "beta": 109.22}, "sites": [["Tl", "4e", 0.1401, 0.0592, 0.3392], ["P", "4e", 0.3369, 0.7269, 0.1713], ["P", "4e", 0.4355, 0.0973, 0.8635]], "relaxed_in": "r²SCAN+rVV10", "starting_structure": "a guess, made by putting other elements into another crystal's structure, and relaxing or resizing it with learned potentials"}, "values": {"refractive_index_at_long_wavelengths": 3.68, "electronic_permittivity": 13.5, "refractive_index_at_589_nm": 4.48, "refractive_index_at_589_nm_by_polarisation": {"at 22° from c": 4.26, "along b": 4.36, "at 41° from a": 4.82}, "birefringence_at_long_wavelengths": 0.35, "birefringence_at_589_nm": 0.556, "abbe_number": null, "onset_of_direct_absorption_at_1_per_μm_eV": 0.86, "onset_above_band_gap_eV": 0.37, "onset_of_direct_absorption_at_10_per_μm_eV": 1.8, "direct_absorption_at_589_nm_per_μm": 19, "efficiency_of_an_ideal_solar_cell_0.5_μm_thick_by_direct_absorption_percent": 12.3}, "ground_state": {"method": "r²SCAN+rVV10", "program": "dft", "energy_above_hull_meV_per_atom": 7, "magnetic_order": "none"}, "notes_on_the_results": {"notes": ["Every transition is moved up by 0.24 eV, which makes the least direct gap 0.50 eV, as in HSE06. That is also its band gap.", "The transition across r²SCAN+rVV10's least direct gap, at the zone-boundary point k = (0.5, 0, 0), is weak: its Kane energy 2|p|²/m is 0.04 eV, as a mean over polarisations. The first transition at that point whose mean Kane energy is 1 eV or more lies 0.91 eV higher.", "Direct absorption that is under 1 per μm, but can still matter in a thick piece, begins at the least direct gap of 0.50 eV.", "Some polarisation reaches 1 per μm at 0.55 eV, and at 0.94 eV all of them do, a spread of 0.38 eV. The first polarisation lies along b and the last at 43° from c, 90° apart.", "Up to 7 eV, the mean ε₂, smoothed by 0.1 eV, has peaks of 1.9 at 1.0 eV and 17 at 3.2 eV.", "Light of 589 nm lies above the direct gap, so the index there is the real part of a complex one, which we haven't tested and which can change fast with the wavelength. The mean index rises by 0.0136 from 656 to 486 nm, for an Abbe number of 256.2, which doesn't count, since the crystal absorbs at or near those wavelengths.", "Sunlight (AM1.5G) offers 66.8 mA/cm² above the band gap of 0.50 eV, of which a film 500 nm thick on a mirror, with no reflection at its front, absorbs 56.8. With only the radiative loss of a perfect absorber with that gap, a film's efficiency would be 12.3%.", "The onsets share the error of HSE06's gap. In our tests on 27 semiconductors to which it gave under 1 eV, HSE06 missed the measured gap by 0.2 eV on average.", "The remaining notes are on the crystal's structure and ground state.", "The crystal's strongest bonds, judged by their lengths, formed layers before its relaxation, and now form a three-dimensional network.", "The crystal lies 7 meV per atom above another structure of this formula, one built by analogy with a form of AgP₂, in space group P2_1/c too, with much the same sites.", "In r²SCAN+rVV10, a gap as narrow as this crystal's is often half the real one, or less."]}, "run_times": {"this_property": ["HSE06 single point with band energies, 2 runs (12 atoms, 48 k-points, bands at 5 k-points): 31 to 46 s each on 16 vCPUs (Intel Xeon).", "r²SCAN+rVV10 single point with independent-particle optics (12 atoms, 120 k-points, 102 bands, k·p interpolation between the k-points): 16 s on 16 vCPUs (AMD EPYC).", "r²SCAN+rVV10 single point with independent-particle optics (12 atoms, 120 k-points, 1 k-point for the optics, 16 empty bands): 25 s on 16 vCPUs (Intel Xeon).", "Together these used 31 vCPU-minutes."]}}